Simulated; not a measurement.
{"material": "amorphous Al₀.₇Ga₀.₃O₁.₀₉N₀.₂₇ on InAs", "family": "amorphous insulators on silicon, germanium and other cubic channels", "design": {"channel": "InAs", "host": "Al", "guest": "Ga", "share": 0.3, "nitrogen": 0.2}, "what": "one periodic stack of amorphous Al₀.₇Ga₀.₃O₁.₀₉N₀.₂₇ and InAs(001), with two interfaces", "formula": "Al56Ga24In48As40N24O96", "method": "A stack is periodic, with two abrupt interfaces on InAs(001), and has no native oxide, interlayer, hydrogen or fixed charge. Both of the channel's faces end in In. The insulator has just enough extra anions to take the electrons of the faces' cut bonds. The insulator was melted and quenched between the faces by the learned potential PET-MAD, with every mass set to 25 u, under restraints that keep the channel whole, its back bonds free of anions, the anions apart and the film unpolarised. Then r²SCAN relaxed it for up to about eight steps at one k-point, with the channel's inner planes held, and lined up the two sides by the potentials at their atoms. The insulator's edges are medians over 6 cells of the glass alone, which PET-MAD quenched and r²SCAN relaxed. They are from PBE0 with 1/ε∞ of exact exchange, in one snapshot of PET-MAD's zero-point and 300 K vibrations. The channel's edges are HSE06's at r²SCAN's lattice, with the valence edge raised as spin–orbit coupling raises r²SCAN's. The code is our DFT code, but for the channel's lattice and spin–orbit shift and the glass's ε∞, which are VASP's.", "check_against_measurements": {"summary": "This method failed its check, against internal photoemission from one group on 12 channels and photoemission from seven groups on silicon. Between channels, a change in the insulator's conduction edge over the channel's valence edge was 0.68 eV off (root mean square), where 0.5 was allowed and predicting no change gives 0.70. A change of insulator was 0.69 eV off for electrons, against 0.64, and 0.87 for holes, against 0.92. Without silica, both were about twice as far off as predicting no change. Against internal photoemission, the conduction edges of insulators other than silica lay 0.5 eV too low on silicon, on average, and 0.5 eV too high on germanium. Barriers for holes were 0.7 eV too high on average, and Al₂O₃'s and HfO₂'s on silicon 0.9 to 2.3 eV too high. Nine of the alloy channels weren't compared, SiGe among them. The channel's gap, which the barrier for electrons subtracts, is unchecked, as are the density, the permittivity and the bonds.", "properties": {}}, "caveats": ["The potential feels no long-range field, and it sets where the ions near the interface end up, and so the interface's dipole. Melting eight pairs again in r²SCAN moved their mean barriers by up to 0.7 eV, and the standard errors leave that out.", "A stack has a gap if r²SCAN gives it over 0.3 eV at its one k-point. The others are averaged in, and the mean is unsound if they are the majority.", "By our own rule, a cell is partly crystallised if its cations' strongest Bragg peak is over half a perfect crystal's. Glassy ones have 0.15 to 0.4 of it, and some lie between.", "The hybrid's gaps of these glasses can miss those of real films by about 2 eV either way. Silica's is 9.9 eV against a measured 8.9 (Afanas'ev and Stesmans, 2000)."], "against_photoemission": "This very pair wasn't compared. In the check's Al₂O₃ on InAs, the insulator's conduction edge over the channel's valence edge is 0.26 eV above one group's measured value, and the barrier for holes is 0.80 eV above what follows from that group's gap of the insulator. Nitrogen moves the valence edge, and this design may miss by another amount.", "this_stack": {"electron_barrier_ev": 2.654, "hole_barrier_ev": 2.041, "r2scan_gap_at_one_k_point_ev": 0.927}, "mean_of_all_stacks": {"electron_barrier_ev": 2.385, "hole_barrier_ev": 2.309, "percent_with_a_gap": 100.0}, "partly_crystallised": false, "strongest_bragg_peak_of_the_cations": 0.168, "mean_atom_of_the_channel_faces": {"bonds_to_insulator_anions": 2.188, "bonds_to_insulator_cations": 0.5, "bonds_along_the_face": 0.0, "share_with_under_four_bonds": 0.0}, "largest_force_left_ev_angstrom": 0.066, "quench_ps": 14.4, "structure_from_learned_potential": {"lattice_angstrom": [[12.219, 0.0, 0.0], [0.0, 12.219, 0.0], [0.0, 0.0, 33.676]], "sites_fractional": [["In", 0.9859, 0.9934, 0.4617], ["In", 0.2638, 0.2757, 0.4411], ["In", 0.0052, 0.5384, 0.4516], ["In", 0.2479, 0.7319, 0.4497], ["In", 0.544, 0.0435, 0.4588], ["In", 0.7569, 0.2391, 0.4573], ["In", 0.5501, 0.5673, 0.46], ["In", 0.7578, 0.7641, 0.4407], ["As", 0.1154, 0.3932, 0.406], ["As", 0.386, 0.1247, 0.4097], ["As", 0.1293, 0.8843, 0.4123], ["As", 0.3908, 0.6261, 0.4084], ["As", 0.6361, 0.3922, 0.4171], ["As", 0.8842, 0.1257, 0.4099], ["As", 0.6254, 0.9007, 0.4055], ["As", 0.8763, 0.6295, 0.4011], ["In", 0.0042, 0.2549, 0.3624], ["In", 0.256, 0.0046, 0.3639], ["In", 0.0102, 0.7603, 0.3625], ["In", 0.2559, 0.5049, 0.3626], ["In", 0.5079, 0.2606, 0.3664], ["In", 0.7581, 0.0086, 0.3609], ["In", 0.5052, 0.7611, 0.3631], ["In", 0.7475, 0.4959, 0.3622], ["As", 0.125, 0.125, 0.3175], ["As", 0.375, 0.375, 0.3175], ["As", 0.125, 0.625, 0.3175], ["As", 0.375, 0.875, 0.3175], ["As", 0.625, 0.125, 0.3175], ["As", 0.875, 0.375, 0.3175], ["As", 0.625, 0.625, 0.3175], ["As", 0.875, 0.875, 0.3175], ["In", 0.0, 0.0, 0.2721], ["In", 0.25, 0.25, 0.2721], ["In", 0.0, 0.5, 0.2721], ["In", 0.25, 0.75, 0.2721], ["In", 0.5, 0.0, 0.2721], ["In", 0.75, 0.25, 0.2721], ["In", 0.5, 0.5, 0.2721], ["In", 0.75, 0.75, 0.2721], ["As", 0.125, 0.375, 0.2268], ["As", 0.375, 0.125, 0.2268], ["As", 0.125, 0.875, 0.2268], ["As", 0.375, 0.625, 0.2268], ["As", 0.625, 0.375, 0.2268], ["As", 0.875, 0.125, 0.2268], ["As", 0.625, 0.875, 0.2268], ["As", 0.875, 0.625, 0.2268], ["In", 0.0, 0.25, 0.1814], ["In", 0.25, 0.0, 0.1814], ["In", 0.0, 0.75, 0.1814], ["In", 0.25, 0.5, 0.1814], ["In", 0.5, 0.25, 0.1814], ["In", 0.75, 0.0, 0.1814], ["In", 0.5, 0.75, 0.1814], ["In", 0.75, 0.5, 0.1814], ["As", 0.125, 0.125, 0.1361], ["As", 0.375, 0.375, 0.1361], ["As", 0.125, 0.625, 0.1361], ["As", 0.375, 0.875, 0.1361], ["As", 0.625, 0.125, 0.1361], ["As", 0.875, 0.375, 0.1361], ["As", 0.625, 0.625, 0.1361], ["As", 0.875, 0.875, 0.1361], ["In", 0.0026, 0.0014, 0.0887], ["In", 0.2383, 0.2604, 0.0941], ["In", 0.9976, 0.5043, 0.0902], ["In", 0.2377, 0.7633, 0.0926], ["In", 0.5081, 0.9933, 0.0909], ["In", 0.7487, 0.2482, 0.092], ["In", 0.4889, 0.5148, 0.0926], ["In", 0.7488, 0.7488, 0.09], ["As", 0.1405, 0.3957, 0.0454], ["As", 0.3674, 0.1294, 0.0546], ["As", 0.129, 0.8794, 0.04], ["As", 0.3653, 0.6467, 0.0483], ["As", 0.6097, 0.379, 0.052], ["As", 0.8752, 0.1304, 0.0443], ["As", 0.6158, 0.8576, 0.0428], ["As", 0.8729, 0.6258, 0.042], ["In", 0.0016, 0.2782, 0.0073], ["In", 0.2864, 0.9981, 0.0021], ["In", 0.0047, 0.7439, 0.9941], ["In", 0.2477, 0.5463, 0.9948], ["In", 0.4568, 0.2761, 0.0109], ["In", 0.7683, 0.9688, 0.0077], ["In", 0.455, 0.7597, 0.9883], ["In", 0.7581, 0.467, 0.0077], ["O", 0.3465, 0.0793, 0.5119], ["O", 0.3488, 0.6678, 0.584], ["O", 0.3489, 0.5898, 0.8788], ["O", 0.996, 0.0502, 0.9629], ["Al", 0.9687, 0.5328, 0.6694], ["Al", 0.3491, 0.5468, 0.6937], ["O", 0.5332, 0.6831, 0.832], ["Al", 0.3812, 0.3166, 0.729], ["Al", 0.0059, 0.1526, 0.9288], ["Al", 0.4437, 0.014, 0.5407], ["Al", 0.5682, 0.1425, 0.8693], ["O", 0.4905, 0.5017, 0.5994], ["O", 0.8373, 0.4638, 0.5637], ["O", 0.0882, 0.2917, 0.8264], ["Al", 0.7894, 0.9697, 0.6416], ["Al", 0.7086, 0.6005, 0.7523], ["N", 0.9246, 0.4949, 0.8313], ["O", 0.6755, 0.6918, 0.7135], ["Al", 0.813, 0.5365, 0.6135], ["O", 0.4403, 0.7519, 0.754], ["Al", 0.1116, 0.1532, 0.6077], ["O", 0.0867, 0.9118, 0.7714], ["Al", 0.6783, 0.6808, 0.842], ["O", 0.2098, 0.194, 0.5688], ["O", 0.9086, 0.236, 0.5011], ["N", 0.7778, 0.376, 0.6309], ["O", 0.1631, 0.2337, 0.4922], ["O", 0.7499, 0.2914, 0.7109], ["O", 0.2791, 0.0901, 0.9493], ["O", 0.5156, 0.3031, 0.751], ["O", 0.3782, 0.3262, 0.5434], ["N", 0.9973, 0.8335, 0.5483], ["Ga", 0.3262, 0.281, 0.65], ["Ga", 0.2945, 0.9574, 0.6172], ["O", 0.0676, 0.604, 0.5641], ["O", 0.9266, 0.6045, 0.9196], ["O", 0.6919, 0.0178, 0.9519], ["Al", 0.8566, 0.869, 0.5265], ["Ga", 0.5513, 0.4187, 0.7844], ["Al", 0.5342, 0.1176, 0.6251], ["Al", 0.996, 0.0045, 0.8544], ["Ga", 0.04, 0.3093, 0.5101], ["Al", 0.3695, 0.4263, 0.5068], ["Ga", 0.0182, 0.2247, 0.7811], ["Ga", 0.2832, 0.4663, 0.787], ["Al", 0.6546, 0.4161, 0.876], ["Al", 0.6207, 0.1902, 0.5418], ["O", 0.0642, 0.115, 0.8834], ["N", 0.732, 0.8262, 0.6456], ["O", 0.0545, 0.8298, 0.9403], ["O", 0.525, 0.4789, 0.8872], ["O", 0.6445, 0.0114, 0.6307], ["Al", 0.5664, 0.553, 0.6416], ["Al", 0.4647, 0.5991, 0.5613], ["N", 0.056, 0.1844, 0.7298], ["N", 0.2523, 0.0646, 0.8239], ["O", 0.8848, 0.3018, 0.7767], ["O", 0.0684, 0.6164, 0.6869], ["O", 0.5947, 0.3244, 0.5643], ["Al", 0.0013, 0.7208, 0.5856], ["O", 0.6924, 0.0632, 0.8729], ["O", 0.2767, 0.6212, 0.658], ["O", 0.701, 0.8197, 0.8518], ["Al", 0.7164, 0.1467, 0.6984], ["O", 0.4537, 0.2439, 0.6222], ["N", 0.0799, 0.8811, 0.8534], ["N", 0.8265, 0.0636, 0.6825], ["O", 0.4723, 0.63, 0.6785], ["O", 0.3703, 0.3932, 0.4582], ["Al", 0.8548, 0.3718, 0.7305], ["N", 0.8814, 0.9774, 0.8946], ["O", 0.8006, 0.3911, 0.8897], ["O", 0.6764, 0.6063, 0.6117], ["O", 0.7286, 0.8197, 0.5474], ["O", 0.1083, 0.0123, 0.5129], ["N", 0.2443, 0.7513, 0.813], ["O", 0.9961, 0.4542, 0.5052], ["Al", 0.1695, 0.7172, 0.6645], ["Al", 0.1666, 0.1761, 0.8518], ["O", 0.6831, 0.3763, 0.9554], ["Al", 0.5333, 0.7317, 0.7118], ["Ga", 0.1469, 0.9181, 0.72], ["O", 0.5876, 0.5368, 0.7576], ["O", 0.8561, 0.1956, 0.927], ["Ga", 0.544, 0.1639, 0.7709], ["O", 0.5006, 0.7793, 0.6269], ["Al", 0.2329, 0.3433, 0.5651], ["O", 0.974, 0.4751, 0.6207], ["Ga", 0.026, 0.7166, 0.7283], ["O", 0.0741, 0.2679, 0.9484], ["O", 0.0786, 0.3576, 0.5631], ["Al", 0.0726, 0.4361, 0.84], ["O", 0.1027, 0.6111, 0.9708], ["O", 0.6151, 0.2706, 0.8919], ["O", 0.5334, 0.1013, 0.5686], ["O", 0.6222, 0.199, 0.6624], ["N", 0.7632, 0.6807, 0.7954], ["O", 0.9971, 0.2042, 0.6431], ["Al", 0.7797, 0.076, 0.9154], ["O", 0.4506, 0.0366, 0.7588], ["Ga", 0.1791, 0.6041, 0.5239], ["Al", 0.4001, 0.0478, 0.8089], ["O", 0.2443, 0.4719, 0.5293], ["O", 0.5962, 0.4494, 0.6731], ["Al", 0.0673, 0.5799, 0.9206], ["O", 0.3059, 0.5716, 0.7436], ["Al", 0.6719, 0.3356, 0.6669], ["Al", 0.1381, 0.8171, 0.8987], ["O", 0.9142, 0.9513, 0.6122], ["N", 0.5033, 0.1509, 0.8227], ["Al", 0.5751, 0.2879, 0.942], ["Al", 0.2319, 0.6319, 0.8505], ["N", 0.6408, 0.7016, 0.4788], ["O", 0.839, 0.5953, 0.6652], ["Ga", 0.3974, 0.4881, 0.9253], ["Al", 0.5463, 0.0439, 0.9554], ["Ga", 0.1013, 0.7947, 0.5101], ["Al", 0.4936, 0.8003, 0.8007], ["N", 0.6381, 0.1575, 0.49], ["O", 0.5301, 0.9293, 0.5093], ["Al", 0.1625, 0.3529, 0.9199], ["Al", 0.5626, 0.9627, 0.7402], ["O", 0.0012, 0.1359, 0.5694], ["Al", 0.9505, 0.928, 0.9418], ["O", 0.5013, 0.7333, 0.5443], ["Al", 0.1488, 0.0361, 0.7841], ["O", 0.8737, 0.8616, 0.9795], ["Al", 0.4542, 0.355, 0.5873], ["O", 0.2023, 0.1866, 0.6502], ["O", 0.074, 0.4449, 0.8945], ["Ga", 0.3621, 0.9715, 0.9201], ["Ga", 0.279, 0.7182, 0.7584], ["N", 0.1414, 0.9975, 0.6039], ["Al", 0.881, 0.1488, 0.5417], ["O", 0.8733, 0.8557, 0.4749], ["O", 0.3651, 0.4076, 0.6889], ["O", 0.8844, 0.0105, 0.5281], ["Al", 0.2136, 0.1202, 0.5222], ["Al", 0.3629, 0.7837, 0.5515], ["O", 0.2998, 0.3805, 0.6095], ["O", 0.4369, 0.0064, 0.6377], ["Al", 0.8131, 0.3313, 0.9369], ["Al", 0.7511, 0.833, 0.7952], ["O", 0.8846, 0.3788, 0.9788], ["Al", 0.9887, 0.4758, 0.5617], ["N", 0.4699, 0.0903, 0.9084], ["Ga", 0.859, 0.534, 0.8813], ["O", 0.5694, 0.176, 0.9767], ["Al", 0.8982, 0.6054, 0.7931], ["O", 0.055, 0.9771, 0.6822], ["Al", 0.7716, 0.9432, 0.8584], ["Ga", 0.7372, 0.7488, 0.5984], ["O", 0.8949, 0.7736, 0.7129], ["O", 0.8691, 0.6688, 0.5922], ["O", 0.2758, 0.8216, 0.6431], ["Al", 0.6021, 0.8001, 0.5163], ["N", 0.1859, 0.5135, 0.8234], ["O", 0.7603, 0.2006, 0.5623], ["N", 0.44, 0.9299, 0.9701], ["O", 0.8222, 0.5007, 0.7563], ["N", 0.1798, 0.7719, 0.7171], ["O", 0.2853, 0.3335, 0.7654], ["O", 0.4207, 0.9069, 0.8235], ["O", 0.0315, 0.0924, 0.8106], ["O", 0.2408, 0.2576, 0.89], ["O", 0.4664, 0.5295, 0.5157], ["Ga", 0.3587, 0.2021, 0.9235], ["N", 0.2785, 0.8686, 0.8969], ["Al", 0.0283, 0.9897, 0.5594], ["O", 0.4079, 0.6003, 0.963], ["O", 0.3667, 0.9176, 0.5689], ["Ga", 0.2665, 0.8936, 0.8421], ["Al", 0.462, 0.5622, 0.8501], ["Ga", 0.9235, 0.3314, 0.6414], ["O", 0.3444, 0.2042, 0.7013], ["O", 0.6437, 0.0861, 0.7384], ["O", 0.2248, 0.0379, 0.7375], ["Al", 0.792, 0.7297, 0.6818], ["O", 0.6147, 0.8675, 0.7776], ["O", 0.8336, 0.9397, 0.8115], ["O", 0.7117, 0.5687, 0.8712], ["Ga", 0.9671, 0.1112, 0.6906], ["N", 0.1008, 0.6605, 0.4776], ["Al", 0.5594, 0.8983, 0.6454], ["Ga", 0.8184, 0.3986, 0.8114], ["O", 0.0636, 0.7725, 0.6304], ["O", 0.139, 0.6712, 0.889], ["Ga", 0.7422, 0.3483, 0.5777], ["Ga", 0.0814, 0.7929, 0.8079], ["Al", 0.3736, 0.7156, 0.634], ["O", 0.4312, 0.471, 0.8114], ["O", 0.5471, 0.8758, 0.699], ["O", 0.2469, 0.452, 0.9418], ["N", 0.431, 0.3316, 0.9481], ["Ga", 0.1976, 0.1644, 0.7063], ["N", 0.0146, 0.6807, 0.7811], ["O", 0.9473, 0.4044, 0.6933], ["Al", 0.0417, 0.9196, 0.6342], ["O", 0.6703, 0.3881, 0.8217], ["N", 0.253, 0.7533, 0.5167]]}, "structure_after_r2scan": {"lattice_angstrom": [[12.219, 0.0, 0.0], [0.0, 12.219, 0.0], [0.0, 0.0, 33.676]], "sites_fractional": [["In", 0.9786, 0.9737, 0.4618], ["In", 0.2574, 0.2578, 0.441], ["In", 0.9993, 0.524, 0.4517], ["In", 0.2437, 0.7163, 0.4492], ["In", 0.5397, 0.0245, 0.458], ["In", 0.7539, 0.2215, 0.4571], ["In", 0.5473, 0.5483, 0.4598], ["In", 0.7529, 0.7479, 0.4391], ["As", 0.1142, 0.3827, 0.4062], ["As", 0.3847, 0.1132, 0.4093], ["As", 0.1289, 0.8751, 0.4126], ["As", 0.39, 0.6153, 0.4081], ["As", 0.6359, 0.379, 0.417], ["As", 0.8853, 0.1136, 0.4099], ["As", 0.6255, 0.89, 0.4043], ["As", 0.876, 0.6186, 0.3998], ["In", 0.9992, 0.2493, 0.3628], ["In", 0.251, 0.9991, 0.364], ["In", 0.0072, 0.7562, 0.3631], ["In", 0.2518, 0.4999, 0.3632], ["In", 0.5034, 0.2551, 0.3672], ["In", 0.7552, 0.0051, 0.361], ["In", 0.4997, 0.7547, 0.3634], ["In", 0.7421, 0.4897, 0.3622], ["As", 0.125, 0.125, 0.3175], ["As", 0.375, 0.375, 0.3175], ["As", 0.125, 0.625, 0.3175], ["As", 0.375, 0.875, 0.3175], ["As", 0.625, 0.125, 0.3175], ["As", 0.875, 0.375, 0.3175], ["As", 0.625, 0.625, 0.3175], ["As", 0.875, 0.875, 0.3175], ["In", 0.0, 0.0, 0.2721], ["In", 0.25, 0.25, 0.2721], ["In", 0.0, 0.5, 0.2721], ["In", 0.25, 0.75, 0.2721], ["In", 0.5, 0.0, 0.2721], ["In", 0.75, 0.25, 0.2721], ["In", 0.5, 0.5, 0.2721], ["In", 0.75, 0.75, 0.2721], ["As", 0.125, 0.375, 0.2268], ["As", 0.375, 0.125, 0.2268], ["As", 0.125, 0.875, 0.2268], ["As", 0.375, 0.625, 0.2268], ["As", 0.625, 0.375, 0.2268], ["As", 0.875, 0.125, 0.2268], ["As", 0.625, 0.875, 0.2268], ["As", 0.875, 0.625, 0.2268], ["In", 0.0, 0.25, 0.1814], ["In", 0.25, 0.0, 0.1814], ["In", 0.0, 0.75, 0.1814], ["In", 0.25, 0.5, 0.1814], ["In", 0.5, 0.25, 0.1814], ["In", 0.75, 0.0, 0.1814], ["In", 0.5, 0.75, 0.1814], ["In", 0.75, 0.5, 0.1814], ["As", 0.125, 0.125, 0.1361], ["As", 0.375, 0.375, 0.1361], ["As", 0.125, 0.625, 0.1361], ["As", 0.375, 0.875, 0.1361], ["As", 0.625, 0.125, 0.1361], ["As", 0.875, 0.375, 0.1361], ["As", 0.625, 0.625, 0.1361], ["As", 0.875, 0.875, 0.1361], ["In", 0.0038, 0.9984, 0.0881], ["In", 0.2408, 0.2572, 0.0935], ["In", 0.0008, 0.4996, 0.0897], ["In", 0.2399, 0.7603, 0.0914], ["In", 0.5108, 0.9901, 0.0905], ["In", 0.7521, 0.2436, 0.0909], ["In", 0.4944, 0.5086, 0.0919], ["In", 0.7508, 0.7454, 0.0894], ["As", 0.1406, 0.3884, 0.0437], ["As", 0.3633, 0.1178, 0.0541], ["As", 0.1244, 0.8691, 0.0382], ["As", 0.3632, 0.6337, 0.0477], ["As", 0.6077, 0.3685, 0.0497], ["As", 0.8742, 0.1214, 0.042], ["As", 0.6126, 0.8491, 0.0422], ["As", 0.8693, 0.6126, 0.0411], ["In", 0.0024, 0.2679, 0.0059], ["In", 0.2833, 0.9843, 0.0015], ["In", 0.0003, 0.7251, 0.9927], ["In", 0.2469, 0.533, 0.9922], ["In", 0.4552, 0.26, 0.0097], ["In", 0.7683, 0.9551, 0.0059], ["In", 0.4496, 0.7433, 0.9875], ["In", 0.7573, 0.4526, 0.0044], ["O", 0.3395, 0.0545, 0.5099], ["O", 0.3457, 0.6442, 0.5826], ["O", 0.3434, 0.5623, 0.8768], ["O", 0.9891, 0.0248, 0.961], ["Al", 0.9639, 0.5072, 0.6683], ["Al", 0.3442, 0.5208, 0.6922], ["O", 0.5282, 0.656, 0.8301], ["Al", 0.3769, 0.2902, 0.7272], ["Al", 0.0029, 0.1294, 0.9281], ["Al", 0.4375, 0.9912, 0.5393], ["Al", 0.5629, 0.1186, 0.8678], ["O", 0.4849, 0.4771, 0.5979], ["O", 0.8318, 0.4393, 0.562], ["O", 0.085, 0.2648, 0.8249], ["Al", 0.7849, 0.9437, 0.6398], ["Al", 0.7032, 0.573, 0.7509], ["N", 0.9204, 0.468, 0.8295], ["O", 0.6707, 0.6656, 0.7122], ["Al", 0.8088, 0.5112, 0.6124], ["O", 0.4345, 0.7256, 0.7523], ["Al", 0.1072, 0.1288, 0.6066], ["O", 0.0851, 0.8841, 0.7707], ["Al", 0.6734, 0.6552, 0.8408], ["O", 0.2043, 0.1704, 0.5671], ["O", 0.903, 0.2129, 0.5001], ["N", 0.7732, 0.3509, 0.6295], ["O", 0.1543, 0.2066, 0.4902], ["O", 0.7463, 0.2643, 0.7094], ["O", 0.2726, 0.07, 0.9477], ["O", 0.5109, 0.2762, 0.7492], ["O", 0.3721, 0.3038, 0.5413], ["N", 0.9914, 0.8093, 0.5476], ["Ga", 0.3217, 0.2551, 0.6486], ["Ga", 0.2895, 0.9328, 0.6164], ["O", 0.062, 0.5807, 0.5624], ["O", 0.922, 0.5784, 0.9183], ["O", 0.6881, 0.9984, 0.95], ["Al", 0.8524, 0.8448, 0.5256], ["Ga", 0.5465, 0.3908, 0.7832], ["Al", 0.5297, 0.0924, 0.6237], ["Al", 0.9936, 0.9802, 0.8538], ["Ga", 0.0343, 0.287, 0.5087], ["Al", 0.3647, 0.4063, 0.5055], ["Ga", 0.0141, 0.1973, 0.7798], ["Ga", 0.2781, 0.4389, 0.7853], ["Al", 0.6504, 0.3908, 0.8746], ["Al", 0.6149, 0.168, 0.5405], ["O", 0.0602, 0.0919, 0.8823], ["N", 0.7294, 0.8003, 0.6443], ["O", 0.0467, 0.8054, 0.9382], ["O", 0.5217, 0.4546, 0.8856], ["O", 0.64, 0.9849, 0.6283], ["Al", 0.5616, 0.5265, 0.6401], ["Al", 0.4619, 0.5765, 0.5604], ["N", 0.0489, 0.1647, 0.7273], ["N", 0.2485, 0.0385, 0.8238], ["O", 0.8801, 0.2749, 0.7758], ["O", 0.0643, 0.5909, 0.6853], ["O", 0.5888, 0.3017, 0.5627], ["Al", 0.9958, 0.6961, 0.5846], ["O", 0.688, 0.0396, 0.8706], ["O", 0.2725, 0.5958, 0.6565], ["O", 0.6961, 0.7944, 0.85], ["Al", 0.7114, 0.1198, 0.697], ["O", 0.4489, 0.2185, 0.6203], ["N", 0.0778, 0.8566, 0.8521], ["N", 0.8219, 0.0378, 0.6804], ["O", 0.4678, 0.6044, 0.6767], ["O", 0.3652, 0.3763, 0.4565], ["Al", 0.8509, 0.3449, 0.7295], ["N", 0.8763, 0.9535, 0.8919], ["O", 0.7969, 0.3648, 0.8874], ["O", 0.6713, 0.5799, 0.6102], ["O", 0.7242, 0.7964, 0.5461], ["O", 0.1032, 0.9822, 0.5125], ["N", 0.2402, 0.7244, 0.8117], ["O", 0.9896, 0.4317, 0.5035], ["Al", 0.1652, 0.6915, 0.6633], ["Al", 0.1646, 0.1522, 0.8512], ["O", 0.6802, 0.3551, 0.9529], ["Al", 0.5288, 0.7057, 0.7104], ["Ga", 0.1425, 0.8931, 0.7192], ["O", 0.5829, 0.5078, 0.7557], ["O", 0.8536, 0.1725, 0.9251], ["Ga", 0.5383, 0.1364, 0.7691], ["O", 0.4963, 0.7544, 0.6251], ["Al", 0.2276, 0.32, 0.5634], ["O", 0.9682, 0.4506, 0.6192], ["Ga", 0.0222, 0.6903, 0.7272], ["O", 0.0711, 0.2452, 0.9474], ["O", 0.0742, 0.335, 0.5612], ["Al", 0.0677, 0.4093, 0.8384], ["O", 0.0993, 0.5927, 0.9689], ["O", 0.6105, 0.2463, 0.8906], ["O", 0.5277, 0.0781, 0.5668], ["O", 0.6178, 0.1725, 0.6607], ["N", 0.7578, 0.6541, 0.7938], ["O", 0.9921, 0.1787, 0.6411], ["Al", 0.7757, 0.0537, 0.913], ["O", 0.4441, 0.0094, 0.7576], ["Ga", 0.1736, 0.5844, 0.5226], ["Al", 0.396, 0.0215, 0.8081], ["O", 0.2382, 0.4506, 0.5271], ["O", 0.5903, 0.4217, 0.6709], ["Al", 0.063, 0.5559, 0.9193], ["O", 0.3002, 0.5449, 0.7418], ["Al", 0.6675, 0.309, 0.6656], ["Al", 0.1338, 0.7915, 0.8978], ["O", 0.9119, 0.9286, 0.6105], ["N", 0.4986, 0.1258, 0.821], ["Al", 0.5713, 0.267, 0.9406], ["Al", 0.2265, 0.6045, 0.8486], ["N", 0.637, 0.6834, 0.4768], ["O", 0.8346, 0.57, 0.6637], ["Ga", 0.3925, 0.4653, 0.9239], ["Al", 0.5423, 0.0239, 0.9544], ["Ga", 0.1017, 0.7823, 0.5105], ["Al", 0.4871, 0.7729, 0.7991], ["N", 0.6326, 0.14, 0.4882], ["O", 0.5254, 0.9085, 0.5077], ["Al", 0.1591, 0.3304, 0.9187], ["Al", 0.5556, 0.9355, 0.7387], ["O", 0.9972, 0.1123, 0.5678], ["Al", 0.943, 0.9039, 0.9395], ["O", 0.4978, 0.7106, 0.5426], ["Al", 0.1455, 0.0078, 0.7845], ["O", 0.865, 0.8402, 0.9773], ["Al", 0.4476, 0.3307, 0.5859], ["O", 0.1972, 0.1622, 0.6489], ["O", 0.0698, 0.4206, 0.8928], ["Ga", 0.3556, 0.9501, 0.9193], ["Ga", 0.2733, 0.6913, 0.7569], ["N", 0.1364, 0.9728, 0.6027], ["Al", 0.876, 0.1256, 0.5409], ["O", 0.8686, 0.8368, 0.4736], ["O", 0.3602, 0.3817, 0.6872], ["O", 0.8791, 0.9874, 0.5271], ["Al", 0.2065, 0.0943, 0.5212], ["Al", 0.3604, 0.7611, 0.5508], ["O", 0.2954, 0.3549, 0.6078], ["O", 0.4325, 0.9817, 0.6365], ["Al", 0.8102, 0.3081, 0.9352], ["Al", 0.7441, 0.8062, 0.7935], ["O", 0.8821, 0.3615, 0.9761], ["Al", 0.9833, 0.4528, 0.5604], ["N", 0.4646, 0.0679, 0.9072], ["Ga", 0.8557, 0.508, 0.8796], ["O", 0.5644, 0.1562, 0.9757], ["Al", 0.8926, 0.5783, 0.7916], ["O", 0.0499, 0.9517, 0.6815], ["Al", 0.766, 0.9194, 0.8558], ["Ga", 0.7319, 0.7225, 0.5973], ["O", 0.8921, 0.7484, 0.7112], ["O", 0.8638, 0.6434, 0.5905], ["O", 0.2717, 0.7965, 0.6418], ["Al", 0.5981, 0.7795, 0.5152], ["N", 0.1799, 0.4872, 0.8212], ["O", 0.7545, 0.1768, 0.5608], ["N", 0.4349, 0.9119, 0.9694], ["O", 0.8179, 0.4745, 0.7547], ["N", 0.1751, 0.7467, 0.7157], ["O", 0.2797, 0.3064, 0.7633], ["O", 0.4155, 0.88, 0.8222], ["O", 0.0259, 0.0648, 0.809], ["O", 0.2377, 0.2354, 0.8888], ["O", 0.4632, 0.508, 0.5145], ["Ga", 0.3554, 0.1811, 0.9226], ["N", 0.2744, 0.8438, 0.8967], ["Al", 0.0186, 0.9648, 0.5602], ["O", 0.4024, 0.581, 0.9607], ["O", 0.3621, 0.8952, 0.5679], ["Ga", 0.2622, 0.8666, 0.8416], ["Al", 0.4572, 0.5354, 0.8484], ["Ga", 0.9184, 0.3061, 0.6404], ["O", 0.3402, 0.1773, 0.6998], ["O", 0.6369, 0.0585, 0.7363], ["O", 0.2163, 0.0156, 0.7371], ["Al", 0.7882, 0.704, 0.6807], ["O", 0.6079, 0.8395, 0.7758], ["O", 0.8245, 0.9147, 0.8086], ["O", 0.7082, 0.5434, 0.8699], ["Ga", 0.9617, 0.086, 0.6892], ["N", 0.0971, 0.6454, 0.4766], ["Al", 0.5538, 0.8736, 0.6439], ["Ga", 0.8142, 0.3703, 0.811], ["O", 0.0598, 0.7481, 0.6291], ["O", 0.1339, 0.6461, 0.887], ["Ga", 0.7363, 0.3245, 0.5766], ["Ga", 0.0771, 0.7658, 0.807], ["Al", 0.3695, 0.6905, 0.6328], ["O", 0.4259, 0.4444, 0.8098], ["O", 0.5418, 0.8494, 0.6974], ["O", 0.2414, 0.4306, 0.9406], ["N", 0.4271, 0.3112, 0.9465], ["Ga", 0.1918, 0.1415, 0.7054], ["N", 0.0095, 0.6539, 0.78], ["O", 0.9418, 0.3787, 0.6919], ["Al", 0.038, 0.8946, 0.6337], ["O", 0.6655, 0.3623, 0.8204], ["N", 0.2502, 0.7334, 0.516]]}, "definitions": "The barrier for holes is the channel's valence edge less the insulator's, and that for electrons is the insulator's conduction edge less the channel's. By our own rule, the glass's valence edge passes over one filled level for every 20 anions, which in oxides usually puts it 0.2 to 0.7 eV under the highest, and with nitrogen can put it further. Its conduction edge passes over up to as many empty levels that are spread over fewer than ten atoms.", "run_times": ["r²SCAN and HSE06 on the channel's crystal in our DFT code (8 atoms): 52 s on 16 vCPUs (AMD EPYC).", "melt, quench and vibrations of the glass with PET-MAD, 6 runs (125 atoms): 2,751 to 3,594 s each on 4 vCPUs (AMD EPYC).", "r²SCAN relaxation of the glass in our DFT code, 6 runs (125 atoms): 115 to 671 s each on 16 vCPUs (AMD EPYC, Intel Xeon).", "levels of the glass in our DFT code, once with HSE06 and twice with dielectric-dependent PBE0, 6 runs (125 atoms): 242 to 431 s each on 16 vCPUs (AMD EPYC, Intel Xeon).", "melt and quench of the insulator on the channel with PET-MAD, 10 runs (288 atoms): 669 to 1,565 s each on 16 vCPUs (AMD EPYC, Intel Xeon).", "r²SCAN relaxation of the stack in our DFT code, 10 runs (288 atoms): 308 to 745 s each on 16 vCPUs (AMD EPYC, Intel Xeon)."]}